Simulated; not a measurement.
{"formula": "Li3Mg2SbS6", "space_group": "C2/m", "property": "spin–orbit splittings at the band edges", "method": {"name": "r²SCAN with spin–orbit coupling", "program": "dft", "known_error": "In our tests on 11 semiconductors with no atom heavier than tellurium, r²SCAN's split-off energies were typically 5% under the measured ones (in Carrier and Wei, arXiv:cond-mat/0403409), while its gaps are usually too narrow, and its spin splittings have had only one test against measurement (Sakano et al., arXiv:1205.3005)."}, "notes": ["The bands, and so the gap, were made self-consistent with spin–orbit coupling, with no atom moved.", "The crystal has an inversion, which with time reversal keeps every level twofold, so no band's spins are split.", "Coordinates of k are in the reciprocal axes of the conventional cell.", "The remaining notes are on the crystal's structure and ground state.", "The gap in r²SCAN is typically 20 to 30% too narrow, by our tests."], "structure": {"cell": {"a": 6.375, "b": 11.073, "c": 6.455, "beta": 108.94}, "sites": [["Li", "2a", 0, 0, 0], ["Li", "4g", 0, 0.3507, 0], ["Mg", "4h", 0, 0.1684, 0.5], ["Sb", "2d", 0, 0.5, 0.5], ["S", "4i", 0.2529, 0, 0.7326], ["S", "8j", 0.2375, 0.3399, 0.739]], "relaxed_in": "r²SCAN", "starting_structure": "a guess, made by putting other elements into another crystal's structure, and relaxing or resizing it with learned potentials"}, "values": {"r²SCAN_gap_without_the_coupling_eV": 1.3, "r²SCAN_gap_with_the_coupling_eV": 1.31, "valence_top_at": "zone-boundary point k = (0, 1, 0)", "conduction_bottom_at": "near k = (0.64, 0, −0.51)", "valence_spin_splitting_meV": 0, "valence_spin_splitting_coefficient_α_eV_Å": 0, "conduction_spin_splitting_meV": 0, "conduction_spin_splitting_coefficient_α_eV_Å": 0}, "ground_state": {"method": "r²SCAN", "program": "dft", "energy_above_hull_meV_per_atom": 16, "magnetic_order": "none"}, "notes_on_the_results": {"notes": ["Without the coupling, neither edge is a threefold level that lies clear of the other bands, so no split-off energy is given."]}, "run_times": {"this_property": ["r²SCAN+SOC single point with band energies (12 atoms, 36 k-points, with a search for the band edges over many further k-points): 6 s on 16 vCPUs (AMD EPYC)."]}}